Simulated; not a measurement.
{"formula": "Ag2CuSbTe4", "space_group": "I-42m", "property": "optical response and colour of a metal", "method": {"name": "r²SCAN+rVV10", "program": "dft", "known_error": "In our tests on 21 metals, its reflectance near 633 nm missed the measured one by 4 percentage points in the median, but by 19 to 28 in copper, TiN and AuAl₂, and in an earlier test by 38 in VN."}, "notes": ["The spectrum is that of independent particles, without local fields or spin–orbit coupling. The free electrons' damping isn't calculated, but taken as 0.1 eV. The transitions between bands are smeared by 0.1 eV, and their lifetimes, which would smooth peaks and dips, are left out.", "A reflectance is a flat surface's at normal incidence, and the colour is that of its mirror reflection in daylight. They and ε are means over polarisations. The film is free-standing and has that mean ε, and the sunlight is AM1.5G. The sphere is far smaller than the wavelength, and a value for a range is a mean over photon energy. The dip is the lowest clear local minimum from 390 to 750 nm, and its place is only rough.", "r²SCAN+rVV10 puts the filled d bands of Ag too high, so any transitions from them begin too low, in a true metal by some tenths of an eV.", "The lowest plasmon is taken as the first energy at which ε₁ rises through zero with an ε₂ under 2, or under 5 if that zero is sharp. The strongest peak of energy loss can lie far higher. Over 8 eV ε₁ often grazes zero, so the plasmon can be many eV wide, and another zero could have counted. Its energy hasn't been tested against measurement."], "structure": {"cell": {"a": 6.198, "c": 12.793}, "sites": [["Ag", "4d", 0, 0.5, 0.25], ["Cu", "2a", 0, 0, 0], ["Sb", "2b", 0, 0, 0.5], ["Te", "8i", 0.2304, 0.2304, 0.1226]], "relaxed_in": "r²SCAN+rVV10", "starting_structure": "a calculated one from the Alexandria database"}, "values": {"unscreened_plasma_energy_of_free_electrons_eV": 2.08, "least_unscreened_plasma_energy_over_polarisations_eV": 1.7, "polarisation_of_plasmon_and_onset": "across c", "lowest_plasmon_eV": 13.95, "interband_onset_eV": null, "reflectance_percent": {"450 nm": 33, "550 nm": 34, "633 nm": 29, "650 nm": 29}, "permittivity_at_633_nm": {"ε1": 6.4, "ε2": 6.2}, "dip_in_reflectance": {"wavelength_nm": 630, "reflectance_percent": 29}, "interband_ε2": {"0.5 eV": 15, "0.75 eV": 13, "1 eV": 8.2, "1.25 eV": 7.3, "1.5 eV": 7.6, "2 eV": 6.0, "3 eV": 7.5, "5 eV": 8.2}, "colour_CIELAB": {"L*": 64, "a*": -5, "b*": 0, "C*": 6}, "sunlight_absorbed_by_an_opaque_piece_percent": 66, "daylight_through_a_10_nm_film_percent": 45, "width_of_hyperbolic_range_eV": 0.0, "absorption_of_a_small_sphere_in_water_um2_per_um3": {"400 to 700 nm": 14, "700 to 1350 nm": 7.7}, "mean_interband_ε2_from_800_to_2500_nm": 9.6}, "ground_state": {"method": "r²SCAN+rVV10", "program": "dft", "energy_above_hull_meV_per_atom": 78, "magnetic_order": "none"}, "notes_on_the_results": {"notes": ["The free electrons' plasma energy is 2.08 eV (2.2 across c and 1.7 along c). The plasmon is given for light polarised across c, where the crystal conducts best. That polarisation's ε₁ first rises through zero at 0.67 eV, but with an ε₂ of 11 that is too damped to count as a plasmon. The lowest zero that is sharp, or has little loss, is the plasmon at 13.95 eV.", "Up to 8 eV, the mean ε₂ of the transitions between bands has local peaks of 9.1 at 2.5 eV and 8.8 at 5.6 eV. For light polarised across c, the ε₂ of the transitions between bands is already over 1 at 0.3 eV, the lowest energy that is looked at, so no onset is given. A clear window, in which it stays under 1 just above the plasmon, is looked for only where the plasmon lies under 5 eV.", "Between 0.5 and 5 eV, a small sphere of it in water absorbs with its most prominent peak at 1.84 eV, where its cross-section for each volume is 10 μm² per μm³ and ε is 4.9 + 7.9i for the polarisation that absorbs most. By 5 eV that cross-section has risen further, to 42. The sphere's plasmon needs ε₁ near −3.5 and a small ε₂.", "From 0.40 eV to 0.66 eV, ε₁ is negative for one polarisation and positive for another, and that is the widest of several such stretches. But to count as hyperbolic it has to be larger in size than ε₂ in both, and no such range is 0.05 eV wide. Within that stretch it comes nearest at 0.52 eV, where ε is −10 + 14i across c and 4.6 + 23i along c."]}, "run_times": {"this_property": ["r²SCAN+rVV10 single point with independent-particle optics (8 atoms, 245 k-points, 67 empty bands): 18 min on 4 vCPUs (AMD EPYC)."]}}